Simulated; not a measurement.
{"formula": "CsBe2(BO3)F2", "space_group": "R32", "property": "orbital make-up of the electronic states", "method": {"name": "r²SCAN, with Löwdin's projections of the states", "program": "our DFT code", "known_error": "In our tests on 61 crystals, our DFT code and VASP agreed within 0.05 eV on a centre and 1 point on a share nine times in ten, but another choice of orbitals often changes a share by 10 to 60% of itself, and typically moves a centre by 0.1 eV, or by 0.3 for an early metal's d and 0.7 for a metal's p."}, "notes": ["Our DFT code projects the states on free atoms' orbitals, made orthogonal by Löwdin's method, and our own script averages over energy, so counts and shares are approximate.", "A shell's centre is the mean energy of the middle 80% of its filled states, over all its element's atoms, and its marks are the means around their 10% and 90% points. Its count includes its share of the bonds, so a formally empty shell has one too.", "What a shell has below the lowest energy that is counted, as in the 2s bands of N, O and F, is left out, so its count can be short.", "Energies are from the valence-band top, and states are counted down to −12 eV, or −17 for Cs 5p. A shell may have gaps between its marks, so its centre is a mean and needn't be a level. Weight in a distant band can pull a mark far out, and the centre too.", "The shares of the highest filled and the lowest empty state are means over any states that are degenerate with them. Those within 0.3 eV can differ, since a flatter band nearby can outweigh that state.", "The empty d shell of Cs isn't projected on, so the other atoms' shares take in part of that weight.", "These states are calculated without spin–orbit coupling, which would split Cs 5p.", "The remaining notes are on the crystal's structure and ground state.", "The gap in r²SCAN is typically 20 to 30% too narrow, by our tests."], "caution": "Some of these results are doubtful; see the notes after them.", "structure": {"cell": {"a": 4.459, "c": 21.36}, "sites": [["Cs", "3a", 0, 0, 0], ["Be", "6c", 0, 0, 0.1925], ["B", "3b", 0, 0, 0.5], ["O", "9e", 0.3079, 0, 0.5], ["F", "6c", 0, 0, 0.2642]], "relaxed_in": "r²SCAN", "starting_structure": "a measured one from the Crystallography Open Database"}, "values": {"filled_shells": {"Cs 5p": {"electrons_per_atom": 5.9, "centre_eV": -5.06, "lower_mark_eV": -5.4, "upper_mark_eV": -3.5}, "B 2p": {"electrons_per_atom": 1.1, "centre_eV": -3.95, "lower_mark_eV": -5.6, "upper_mark_eV": -1.5}, "O 2p": {"electrons_per_atom": 5.0, "centre_eV": -2.58, "lower_mark_eV": -5.8, "upper_mark_eV": -0.3}, "F 2p": {"electrons_per_atom": 5.7, "centre_eV": -1.87, "lower_mark_eV": -3.7, "upper_mark_eV": -0.7}}, "shares_within_0.3_eV_of_the_valence_band_top_percent": {"O 2p": 79, "F 2p": 18, "the rest": 2}, "shares_within_0.3_eV_of_the_conduction_band_bottom_percent": {"O 2p": 1, "F 2p": 1, "the rest": 99}, "shares_of_the_highest_filled_state_percent": {"O 2p": 90, "F 2p": 8, "the rest": 1}, "shares_of_the_lowest_empty_state_percent": {"the rest": 100}}, "ground_state": {"method": "r²SCAN", "program": "our DFT code", "energy_above_hull_meV_per_atom": 0, "magnetic_order": "none"}, "notes_on_the_results": {"notes": ["The highest energy at which Cs 5p holds most of the states is −4.74 eV, with no empty range between that and the next filled states.", "The rest of the states lies in shells that aren't named, such as most elements' outer s, or in no orbital, as between the atoms. At the conduction-band bottom it is so large that the named shells are a poor description. Most metals' empty p shells aren't projected on, so their neighbours' counts and shares take in part of that weight."]}, "run_times": {"this_property": ["Our DFT code, r²SCAN single point with density of states (9 atoms, 7×7×7 k-mesh, 15×15×15 k-mesh for the density of states): 14 s on 16 vCPUs (AMD EPYC)."]}}